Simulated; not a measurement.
{"formula": "ZrV2Ga2", "space_group": "I4/mmm", "property": "magnetic ground state among collinear orders", "method": {"name": "r²SCAN", "program": "dft", "known_error": "On metals of V to Ni other than oxides and halides in our tests, it told rightly whether a magnet has a net moment or is an antiferromagnet in 82 of 96, made strong magnets' net moments 14% too large on average, and gave moments to 13 of 22 that have no magnetic order. Its competing phases and elements may have used any of our builds. Put on one zero, their energies agreed within 0.13 meV per atom in nine of ten, but about one magnetic run in fifty ended in another state."}, "notes": ["The moments are spins alone, and a site's is that within a sphere whose radius is about 0.4 of its atom's shortest bond.", "Plain r²SCAN's moments in the antiferromagnetic metals that we tested were about right where the measured ones are large, but 1 to 2 μB too high where those are about 2 μB or less. Plain r²SCAN also gives moments, small or large, to many metals that have no magnetic order."], "caution": "Some of these results are doubtful; see the notes after them.", "structure": {"cell": {"a": 3.705, "c": 11.886}, "sites": [["Zr", "2a", 0, 0, 0], ["V", "4d", 0, 0.5, 0.25], ["Ga", "4e", 0, 0, 0.3996]], "relaxed_in": "r²SCAN", "starting_structure": "a calculated one from the Alexandria database"}, "values": {"magnetic_order": "antiferromagnetic", "kind_of_order_is_decided_in_this_method": true, "net_moment_μB_per_formula_unit": 0.0, "site_moments_μB": {"V": [1.3, -1.3]}, "list_of_orders": [{"order": "the ground state's order (spins opposed in all of the V–V pairs at 2.60 Å and all at 5.92 Å)", "energy_meV_per_magnetic_atom": -58}, {"order": "spins opposed in all of the V–V pairs at 2.60 Å and none at 5.92 Å (1.0 μB on V)", "energy_meV_per_magnetic_atom": -42}, {"order": "no moments", "energy_meV_per_magnetic_atom": 0}]}, "ground_state": {"method": "r²SCAN", "program": "dft", "energy_above_hull_meV_per_atom": 62}, "notes_on_the_results": {"notes": ["By their coarse meshes of k-points, the list's energies can be several meV off.", "Spins are opposed in all of the V–V pairs at 2.62 Å and in none at 3.70 Å. The spins form alternating (101) layers, 1.8 Å apart. Only some starts reach its moments, and DFT often gives such a metal moments that the real one lacks, so this one's may not be real.", "This is the lowest state found from 11 collinear starts. The list's distances and energies, per V, are from rougher runs with fewer k-points, on the structure relaxed from parallel spins. With the two compared states relaxed and with the full k-points, this state lies 61 meV per V below the state without moments."]}}